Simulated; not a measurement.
{"formula": "TmCuW2O8", "space_group": "P2/c", "property": "elastic stiffness", "method": {"name": "r²SCAN, from the stresses under strains of about 1% with the atoms relaxed, at 0 K", "program": "our DFT code", "known_error": "In our tests of r²SCAN on semiconductors and insulators without moments, the bulk modulus was typically 6% from the measured one (167 crystals), and the shear modulus 4%, mostly too high (57)."}, "notes": ["The constants are the independent ones, in Voigt's notation, with x along a and y in the plane of a and b.", "The first three moduli are a polycrystal's, as Hill's means of Reuss's and Voigt's bounds, and they give the sound speeds and the Debye temperature. The hydrostatic bulk modulus is a single crystal's, in the limit of zero pressure. The minimum conductivity is Cahill's estimate of what vibrations alone would carry in the same solid fully disordered, at high temperature, and isn't the crystal's.", "An elastically stable crystal can still have unstable vibrations.", "With 4f held in the core, any softening from those electrons' order or their response to a strain is left out. In our tests on 19 such crystals of trivalent lanthanides, eight of them elements, the bulk modulus was typically 4% from the measured one.", "The values leave out spin–orbit coupling.", "The remaining notes are on the crystal's structure and ground state.", "Tm is calculated as trivalent, with its 4f electrons held in the core, so their moment and levels are left out. Its PAW file is pslibrary's, regenerated with an added f projector that was set by agreement with VASP.", "r²SCAN binds monovalent Cu in oxides too weakly against divalent Cu and the metal, by about 0.1 eV for each Cu atom in our test against measurement. So it makes Cu₂O unstable against CuO and Cu, though the real one is stable. Tm's empty 4f level may really lie below the conduction band, and narrow the gap.", "r²SCAN puts Cu's and Ag's filled d levels too high, so such a compound's gap is typically 0.8 to 1.5 eV too narrow, and can close.", "The ground state's values with spin–orbit coupling are our DFT code's without it, plus the changes that VASP finds in r²SCAN, since our DFT code can't add it with our PAW files that hold 4f electrons in the core."], "structure": {"cell": {"a": 4.978, "b": 5.845, "c": 10.814, "beta": 114.51}, "sites": [["Tm", "2e", 0, 0.1844, 0.25], ["Cu", "2f", 0.5, 0.7898, 0.25], ["W", "4g", 0.2355, 0.3219, 0.9853], ["O", "4g", 0.1541, 0.4113, 0.6136], ["O", "4g", 0.2157, 0.1323, 0.1116], ["O", "4g", 0.2708, 0.1294, 0.8633], ["O", "4g", 0.3446, 0.3878, 0.4043]], "relaxed_in": "r²SCAN", "starting_structure": "a measured one from the Crystallography Open Database"}, "values": {"bulk_modulus_GPa": 116, "shear_modulus_GPa": 42.3, "young_modulus_GPa": 113, "poisson_ratio": 0.34, "elastically_stable": true, "elastic_constants_GPa": {"C11": 247, "C12": 78.6, "C13": 114, "C22": 131, "C23": 80.2, "C33": 213, "C44": 31.3, "C55": 42.3, "C66": 57.9, "C15": -9.1, "C25": 28.8, "C35": -4.0, "C46": 13.1}, "density_g_per_cm3": 8.45, "hydrostatic_bulk_modulus_GPa": 105, "bulk_modulus_bounds_GPa": [105, 126], "shear_modulus_bounds_GPa": [37.0, 47.6], "universal_anisotropy_index": 1.6, "bulk_over_shear_modulus": 2.73, "young_moduli_along_x_y_z_GPa": [164, 70.5, 138], "linear_compressibilities_along_x_y_z_per_TPa": [0.95, 7.19, 1.39], "longitudinal_sound_speed_km_per_s": 4.51, "transverse_sound_speed_km_per_s": 2.24, "mean_sound_speed_km_per_s": 2.51, "debye_temperature_K": 327, "minimum_lattice_thermal_conductivity_W_per_m_K": 0.96}, "ground_state": {"method": "r²SCAN", "program": "our DFT code", "energy_above_hull_meV_per_atom": 9, "magnetic_order_without_4f_moments": "none"}, "run_times": {"this_property": ["Our DFT code, r²SCAN relaxation in a fixed cell for the elastic constants, 6 runs (24 atoms, 72 k-points): from 10 s (4 steps) to 39 s (6 steps) on 16 vCPUs (AMD EPYC), summing to 2.8 min.", "Our DFT code, r²SCAN relaxation in a fixed cell for the elastic constants, 3 runs (24 atoms, 72 k-points, 6 steps): 4 to 5 s each on one H100 GPU, summing to 14 s.", "Together these used 45 vCPU-minutes and 14 s of an H100."]}}